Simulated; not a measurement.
{"formula": "Ti12Ga3Al", "space_group": "P4/mmm", "property": "plasma frequency and Fermi velocity", "method": {"name": "r²SCAN", "program": "The DFT code and BoltzTraP2 26.3.1", "known_error": "In our tests on 28 metals, its plasma frequencies missed the measured ones by 13% in the median and were mostly too high, most of all in the magnets Fe and FeSn, at 1.7 and 2.6 times the measured."}, "notes": ["BoltzTraP2 interpolated the bands from 1309 irreducible k-points. The sums over the Fermi surface are at 300 K, without spin–orbit coupling. The plasma frequency is Drude's, unscreened. All electrons are taken to have one mean free path λ, which isn't calculated. Correlations that make electrons heavier are left out.", "These are the figures of the magnetic order that is given, and can change much with that order."], "caution": "The crystal's structure or ground state is in some doubt; see the notes after the results.", "values": {"plasma_frequency_eV": 2.78, "rms_fermi_velocity_1e5_m_per_s": 2.35, "resistivity_times_mean_free_path_1e-16_ohm_m2": 16.0, "lowest_plasma_frequency_eV": 2.67, "highest_plasma_frequency_eV": 2.98, "resistivity_times_mean_free_path_along_best_axis_1e-16_ohm_m2": 14.4, "resistivity_times_mean_free_path_along_worst_axis_1e-16_ohm_m2": 17.0}, "structure": {"cell": {"a": 4.035, "c": 15.999}, "sites": [["Ti", "1a", 0, 0, 0], ["Ti", "1b", 0, 0, 0.5], ["Ti", "2g", 0, 0, 0.2481], ["Ti", "4i", 0, 0.5, 0.1245], ["Ti", "4i", 0, 0.5, 0.3737], ["Ga", "1c", 0.5, 0.5, 0], ["Ga", "2h", 0.5, 0.5, 0.249], ["Al", "1d", 0.5, 0.5, 0.5]], "relaxed_in": "r²SCAN", "starting_structure": "a calculated one from the Alexandria database"}, "ground_state": {"method": "r²SCAN", "program": "dft", "energy_above_hull_meV_per_atom": 15, "magnetic_order": "antiferromagnetic"}, "notes_on_the_results": {"notes": ["The plasma frequency is 2.67 eV in the ab plane and 2.98 along c, with a root mean square of 2.78. On their own k-mesh, these sums have 0.87 states per eV and atom at the Fermi level.", "The resistivity times λ is 17.0 × 10⁻¹⁶ Ω m² in the ab plane and 14.4 along c, with a harmonic mean of 16.0.", "The remaining notes are on the crystal's structure and ground state.", "DFT often gives a metal weak moments that the real one lacks, so this one's may not be real."]}, "run_times": {"this_property": ["r²SCAN single point with band energies, 11 runs (16 atoms, 864 k-points, spin-polarised): from 40 s (bands at 40 k-points) to 2.3 min (bands at 320 k-points) on 16 vCPUs, summing to 18 min.", "BoltzTraP2, band interpolation and Boltzmann transport, 5 runs (16 atoms, 28 bands): from 6 s (90 irreducible k-points) to 20 s (1,309 irreducible k-points) on 4 vCPUs (Intel Xeon), summing to 50 s.", "Together these used 4.9 vCPU-hours."]}}